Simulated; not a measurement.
{"formula": "Na2Ga2As3", "space_group": "P2_1/c", "property": "electric field gradients and quadrupole couplings", "method": {"name": "r²SCAN", "program": "dft", "known_error": "In our tests on 74 crystals, 83 quadrupole couplings of various elements lay typically 10% from the measured ones, and within 25% four times in five, though small ones can be far off."}, "notes": ["The gradients are for atoms at rest. Vzz is the tensor's principal value of largest size. A coupling is the size of eQVzz/h, for the isotope's tabulated quadrupole moment Q (Stone, IAEA, INDC(NDS)-0833, 2021). A site's number counts its element's sites in the structure's order.", "The remaining notes are on the crystal's structure and ground state.", "The gap in r²SCAN is typically 20 to 30% too narrow, by our tests."], "caution": "Some of these results are doubtful; see the notes after them.", "structure": {"cell": {"a": 13.189, "b": 6.716, "c": 14.389, "beta": 89.73}, "sites": [["Na", "4e", 0.0657, 0.0882, 0.0906], ["Na", "4e", 0.1526, 0.5789, 0.0218], ["Na", "4e", 0.3593, 0.0482, 0.0109], ["Na", "4e", 0.4146, 0.5429, 0.1102], ["Ga", "4e", 0.087, 0.7367, 0.2591], ["Ga", "4e", 0.1826, 0.2173, 0.3392], ["Ga", "4e", 0.3127, 0.7378, 0.3307], ["Ga", "4e", 0.4098, 0.2098, 0.2713], ["As", "4e", 0.0206, 0.0301, 0.3441], ["As", "4e", 0.16, 0.5549, 0.3974], ["As", "4e", 0.2476, 0.6645, 0.6731], ["As", "4e", 0.2503, 0.2049, 0.1788], ["As", "4e", 0.3397, 0.0497, 0.4147], ["As", "4e", 0.4685, 0.5341, 0.3306]], "relaxed_in": "r²SCAN", "starting_structure": "a measured one from the Crystallography Open Database"}, "values": {"sites": {"Na1": {"Vzz_1e21_V_per_m2": -0.93, "asymmetry": 0.96, "isotope": "23Na", "quadrupole_coupling_size_MHz": 2.34, "highest_NQR_line_MHz": 1.34}, "Na2": {"Vzz_1e21_V_per_m2": 0.51, "asymmetry": 0.96, "isotope": "23Na", "quadrupole_coupling_size_MHz": 1.29, "highest_NQR_line_MHz": 0.74}, "Na3": {"Vzz_1e21_V_per_m2": -0.52, "asymmetry": 0.67, "isotope": "23Na", "quadrupole_coupling_size_MHz": 1.3, "highest_NQR_line_MHz": 0.695}, "Na4": {"Vzz_1e21_V_per_m2": 0.66, "asymmetry": 0.95, "isotope": "23Na", "quadrupole_coupling_size_MHz": 1.65, "highest_NQR_line_MHz": 0.942}, "Ga1": {"Vzz_1e21_V_per_m2": -2.51, "asymmetry": 0.39, "isotope": "69Ga", "quadrupole_coupling_size_MHz": 10.4, "highest_NQR_line_MHz": 5.31}, "Ga2": {"Vzz_1e21_V_per_m2": 3.81, "asymmetry": 0.7, "isotope": "69Ga", "quadrupole_coupling_size_MHz": 15.8, "highest_NQR_line_MHz": 8.5}, "Ga3": {"Vzz_1e21_V_per_m2": -2.87, "asymmetry": 0.92, "isotope": "69Ga", "quadrupole_coupling_size_MHz": 11.9, "highest_NQR_line_MHz": 6.72}, "Ga4": {"Vzz_1e21_V_per_m2": 1.71, "asymmetry": 0.62, "isotope": "69Ga", "quadrupole_coupling_size_MHz": 7.08, "highest_NQR_line_MHz": 3.76}, "As1": {"Vzz_1e21_V_per_m2": -8.88, "asymmetry": 0.29, "Vzz_axis": "at 56° to its shortest bond (to Ga)", "isotope": "75As", "quadrupole_coupling_size_MHz": 66.8, "highest_NQR_line_MHz": 33.8}, "As2": {"Vzz_1e21_V_per_m2": -4.97, "asymmetry": 0.88, "Vzz_axis": "at 50° to its shortest bond (to Ga)", "isotope": "75As", "quadrupole_coupling_size_MHz": 37.4, "highest_NQR_line_MHz": 21.0}, "As3": {"Vzz_1e21_V_per_m2": 20.4, "asymmetry": 0.29, "Vzz_axis": "towards a neighbouring As", "isotope": "75As", "quadrupole_coupling_size_MHz": 153, "highest_NQR_line_MHz": 77.7}, "As4": {"Vzz_1e21_V_per_m2": 23.2, "asymmetry": 0.16, "Vzz_axis": "towards a neighbouring As", "isotope": "75As", "quadrupole_coupling_size_MHz": 175, "highest_NQR_line_MHz": 87.7}, "As5": {"Vzz_1e21_V_per_m2": -4.7, "asymmetry": 0.84, "Vzz_axis": "at 43° to its shortest bond (to Ga)", "isotope": "75As", "quadrupole_coupling_size_MHz": 35.4, "highest_NQR_line_MHz": 19.6}, "As6": {"Vzz_1e21_V_per_m2": -8.29, "asymmetry": 0.09, "Vzz_axis": "at 65° to its shortest bond (to Ga)", "isotope": "75As", "quadrupole_coupling_size_MHz": 62.3, "highest_NQR_line_MHz": 31.2}}}, "ground_state": {"method": "r²SCAN", "program": "dft", "energy_above_hull_meV_per_atom": 0, "magnetic_order": "none"}, "notes_on_the_results": {"notes": ["By Löwdin's projections, As1's p orbital along the axis of Vzz holds 1.46 electrons, and the two across it 1.21 each on average; As3's p orbital along the axis of Vzz holds 1.00 electrons, and the two across it 1.39 each on average; As4's p orbital along the axis of Vzz holds 0.99 electrons, and the two across it 1.38 each on average. These counts move charge from anions to cations, so they compare only between sites with like neighbours, and to about 0.03 electron. In our tests such counts followed large changes of a gradient, but not always those of about 10%.", "Where the asymmetry is near 1, Vzz's sign and axis say little."]}, "run_times": {"this_property": ["r²SCAN single point with electric field gradients (56 atoms, 36 k-points): 44 s on 16 vCPUs (AMD EPYC).", "r²SCAN single point (56 atoms, 36 k-points): 89 s on 16 vCPUs (Intel Xeon).", "Together these used 35 vCPU-minutes."]}}